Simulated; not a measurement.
{"material": "amorphous SiO₂/largely crystalline HfO₂ with an oxide layer of 50% Dy and 50% Sm", "family": "dipole layers between amorphous silica and largely crystalline hafnia", "design": {"dopant": "Dy", "codopant": "Sm", "share": 50}, "added_cations_1e14_per_cm2": {"Dy": 3.63, "Sm": 3.63}, "method": "Learned potentials made this structure. NEP89 quenched the two films, and PET-MAD relaxed them, and then, with every mass set to 25 u, melted the middle of the stack at 5000 K, held it at 3200 K for 4.5 ps, cooled it to 1400 K in 9 ps and then to 100 K, and relaxed it. r²SCAN in our DFT code at 500 eV (PAW, Γ point, dipole correction) then relaxed it for up to 12 steps, towards 0.12 eV/Å. Atoms tagged 0 stayed where the potentials put them, and those tagged 2 moved as one body. The undoped stacks' and crystalline oxides' values were calculated beforehand in our DFT code, with the same PAW files. A threshold shift is the vacuum step of a blank, which is the same stack with a layer of HfO₂, less this stack's. The learned potential is poor for open 4f shells, so it melted Y in place of Dy, and only the DFT relaxation tells the two apart. There Dy is trivalent, with its 4f electrons held in the core, so their levels are left out of the gap. The learned potential is poor for open 4f shells, so it melted Y in place of Sm, and only the DFT relaxation tells the two apart. There Sm is trivalent, with its 4f electrons held in the core, so their levels are left out of the gap.", "check_against_measurements": "This method missed its check: for six elements, differences between mean shifts were 0.32 V off, where 0.25 was allowed and predicting no change gives 0.44. That supports a large change's direction, and not its size. The other quantities are unchecked. Measured with Dy alone, in other stacks: about −0.25 V from a 1 nm cap, of which an unknown share reached the interface (Van Elshocht et al., Journal of Vacuum Science and Technology B 27, 209, 2009). No measured shift was compared for Sm.", "limits": "There is no silicon channel, gate metal or fixed charge, and the layer was put at the interface by hand. The potentials have no explicit long-range electrostatics. PET-MAD's energies favour large dipoles more than r²SCAN's do, so it probably exaggerates differences between layers. The slab's free faces can set its gap. The melt's height is fixed by an assumed volume for each oxide, which the added thickness mostly repeats.", "note": "This is one small glass. Its step scatters from glass to glass by 0.6 to 1.2 V, depending on the layer, so only the mean of many is a prediction. A state's shares are as our DFT code divides it among the atoms, and another division would give other shares.", "caution": "Some of these results are doubtful; see the notes after them.", "zero_of_the_shifts": "The blank only adds HfO₂ to HfO₂, which should shift nothing, yet its vacuum step lies 0.26 ± 0.05 V from that of the stack with no layer, for an unknown cause. So the zero of these shifts is unsure by about that much, and those from the blank were mostly more negative than the measured ones.", "threshold_shift_of_all_cells_V": {"mean": -0.524, "standard_error": 0.077, "cells": 128, "mean_from_the_stack_with_no_layer": -0.259}, "r2SCAN": {"vacuum_step_hafnia_less_silica_eV": -0.641, "slab_gap_eV": 4.05, "highest_filled_state_shares": {"Si": 0.0, "O": 0.95, "Hf": 0.04, "Sm": 0.01, "Dy": 0.0}, "lowest_empty_state_shares": {"Si": 0.08, "O": 0.62, "Hf": 0.03, "Sm": 0.16, "Dy": 0.11}, "threshold_shift_V": -0.764, "largest_force_left_eV_per_angstrom": 0.105, "dopants": {"Dy": {"effective_coordination_number": 4.56, "oxygen_bond_angstrom": 2.213, "share_of_its_oxygens_on_Si": 0.35, "share_of_its_oxygens_on_Hf": 0.53}, "Sm": {"effective_coordination_number": 5.43, "oxygen_bond_angstrom": 2.318, "share_of_its_oxygens_on_Si": 0.25, "share_of_its_oxygens_on_Hf": 0.7}}, "Si_O_Si_bridges": 44, "oxygens_on_one_Si": 8, "O_O_bonds": 0}, "structure_from_the_learned_potentials": {"cell_angstrom": [10.5, 10.5, 29.0], "elements": "Si O Si O O Si Si O Si O O O O Si O Si O O O O Si O Si O O Si Si Si O O O O Si O O Si O O O Si O O O Si O Si O O O O O O O Si Si O O O O O O O Si Si Si O Si O O Si O O O Hf O O O Hf Hf O Hf O O O O O O O O O O Hf O O O Hf O O O Hf O O O O O Hf O O O Hf O Hf O Hf Hf O Hf O O O O O Hf Hf O Hf Hf O O O Hf O Hf Hf O O Hf O O O Hf O Hf Hf O Sm Dy Dy O Sm Dy O O O O Sm O O O Dy O O Sm O", "tags": "00001100011011111111101000011110101011010100110101001100111000000000110012211121221212212221111111212211222122122122121112221111221221122122211111111111111111111111", "positions_angstrom": [[4.75, 7.036, 8.492], [2.42, 5.132, 5.747], [0.911, 1.338, 6.012], [9.968, 1.146, 5.242], [8.258, 0.489, 11.861], [7.369, 5.662, 9.162], [4.015, 5.354, 6.124], [6.361, 6.863, 8.702], [9.177, 10.267, 5.676], [10.329, 8.171, 9.801], [5.622, 0.842, 11.802], [8.077, 5.046, 7.845], [1.672, 3.509, 12.693], [4.174, 0.581, 11.039], [6.486, 4.642, 10.073], [0.263, 8.203, 11.364], [2.839, 4.854, 10.404], [7.485, 5.498, 12.388], [4.55, 0.912, 9.433], [2.22, 8.745, 9.155], [1.708, 4.683, 9.296], [4.184, 5.686, 7.733], [3.054, 8.329, 10.473], [8.884, 2.545, 7.957], [4.571, 6.675, 5.336], [6.017, 2.934, 6.099], [1.333, 4.062, 6.34], [7.001, 1.396, 11.214], [1.871, 7.772, 11.529], [9.858, 4.616, 12.14], [3.944, 9.46, 11.129], [9.097, 10.41, 7.316], [3.645, 5.949, 15.51], [2.568, 8.235, 5.355], [2.967, 1.191, 11.868], [8.727, 3.839, 6.984], [0.156, 9.796, 11.761], [7.068, 1.233, 9.603], [7.56, 3.459, 5.895], [8.934, 5.866, 11.706], [10.188, 4.301, 6.347], [7.347, 2.875, 11.766], [1.618, 2.688, 5.506], [0.97, 7.788, 8.708], [1.202, 6.198, 8.863], [9.775, 0.542, 11.221], [4.386, 8.223, 7.432], [10.475, 1.886, 11.755], [6.209, 0.022, 7.351], [9.734, 0.572, 9.661], [0.701, 8.116, 7.173], [10.209, 9.089, 5.155], [0.564, 3.778, 10.076], [0.435, 3.496, 11.668], [6.171, 10.5, 5.721], [0.667, 1.459, 7.611], [8.604, 6.102, 10.136], [5.119, 4.163, 12.357], [4.115, 7.209, 9.976], [5.818, 1.536, 5.26], [7.659, 10.104, 5.145], [1.819, 3.884, 7.862], [4.148, 8.184, 5.81], [5.887, 1.155, 8.461], [1.2, 8.951, 5.869], [4.926, 4.071, 5.707], [9.696, 1.158, 8.201], [5.078, 9.391, 5.22], [9.765, 7.216, 12.198], [6.529, 4.315, 11.683], [1.77, 10.483, 5.881], [5.759, 2.565, 7.67], [4.26, 7.626, 19.519], [4.382, 2.548, 23.43], [0.382, 9.551, 21.842], [6.782, 4.303, 20.165], [3.887, 4.553, 16.423], [5.468, 9.514, 19.659], [7.048, 7.798, 22.328], [1.563, 7.904, 20.092], [4.385, 6.046, 23.429], [3.239, 0.798, 23.852], [9.558, 0.789, 19.814], [5.681, 7.796, 23.8], [1.483, 2.395, 18.261], [0.384, 6.05, 21.842], [5.633, 9.55, 21.844], [7.367, 4.406, 16.366], [0.43, 4.298, 23.797], [8.158, 2.548, 22.039], [8.161, 6.048, 22.037], [2.632, 4.154, 18.092], [6.776, 7.804, 20.216], [3.914, 7.128, 16.631], [4.294, 4.462, 19.412], [5.474, 6.088, 19.788], [9.493, 4.355, 20.022], [1.558, 0.78, 20.247], [8.489, 4.298, 23.85], [0.293, 6.03, 19.723], [5.63, 2.549, 21.843], [3.241, 7.799, 23.851], [1.503, 9.787, 18.172], [9.508, 5.92, 18.046], [0.379, 2.547, 21.839], [9.634, 2.547, 23.426], [3.238, 4.298, 23.855], [9.307, 2.793, 18.077], [5.68, 4.297, 23.799], [9.637, 9.547, 23.43], [6.71, 0.79, 20.13], [9.634, 6.047, 23.427], [0.432, 0.799, 23.799], [8.054, 4.346, 18.459], [1.797, 4.298, 22.326], [2.911, 9.549, 22.04], [2.858, 0.802, 18.633], [5.633, 6.047, 21.842], [6.84, 9.354, 18.177], [1.246, 7.991, 16.458], [1.548, 4.238, 20.105], [8.491, 0.8, 23.854], [4.384, 9.548, 23.429], [7.047, 0.798, 22.328], [1.639, 0.835, 15.81], [0.159, 9.528, 19.746], [8.216, 7.799, 18.342], [9.527, 7.726, 19.928], [2.908, 2.549, 22.041], [2.912, 6.047, 22.04], [5.371, 2.54, 19.724], [5.681, 0.8, 23.801], [1.797, 0.797, 22.325], [2.74, 7.998, 18.096], [1.868, 6.093, 18.322], [8.159, 9.548, 22.046], [1.799, 7.798, 22.326], [4.242, 0.837, 20.066], [8.49, 7.795, 23.854], [0.432, 7.799, 23.798], [7.047, 4.298, 22.326], [9.536, 9.314, 17.98], [0.337, 9.806, 16.234], [0.073, 2.586, 19.783], [4.022, 9.691, 18.139], [5.676, 2.946, 16.276], [0.237, 6.214, 16.071], [0.188, 2.512, 16.342], [10.389, 9.961, 14.314], [6.6, 6.336, 15.92], [8.522, 0.88, 14.377], [4.052, 2.362, 17.962], [2.297, 5.94, 14.607], [9.323, 0.708, 16.39], [4.918, 5.971, 14.491], [8.055, 0.752, 18.195], [6.712, 1.418, 15.361], [1.16, 4.374, 16.599], [10.122, 2.294, 14.294], [3.216, 5.058, 12.516], [6.744, 6.176, 18.186], [6.688, 2.639, 18.204], [1.389, 1.131, 13.534], [8.424, 7.411, 16.244]]}, "structure_after_r2SCAN": {"cell_angstrom": [10.5, 10.5, 29.0], "elements": "Si O Si O O Si Si O Si O O O O Si O Si O O O O Si O Si O O Si Si Si O O O O Si O O Si O O O Si O O O Si O Si O O O O O O O Si Si O O O O O O O Si Si Si O Si O O Si O O O Hf O O O Hf Hf O Hf O O O O O O O O O O Hf O O O Hf O O O Hf O O O O O Hf O O O Hf O Hf O Hf Hf O Hf O O O O O Hf Hf O Hf Hf O O O Hf O Hf Hf O O Hf O O O Hf O Hf Hf O Sm Dy Dy O Sm Dy O O O O Sm O O O Dy O O Sm O", "tags": "00001100011011111111101000011110101011010100110101001100111000000000110012211121221212212221111111212211222122122122121112221111221221122122211111111111111111111111", "positions_angstrom": [[4.75, 7.036, 8.492], [2.42, 5.132, 5.747], [0.911, 1.338, 6.012], [9.968, 1.146, 5.242], [8.347, 0.611, 11.864], [7.36, 5.663, 9.157], [4.015, 5.354, 6.124], [6.361, 6.863, 8.702], [9.177, 10.267, 5.676], [10.314, 8.156, 9.779], [5.696, 0.769, 11.762], [8.077, 5.046, 7.845], [1.788, 3.827, 12.553], [4.237, 0.612, 11.0], [6.501, 4.643, 10.101], [0.26, 8.23, 11.334], [2.979, 4.905, 10.284], [7.467, 5.573, 12.382], [4.571, 0.863, 9.393], [2.196, 8.793, 9.135], [1.777, 4.716, 9.269], [4.184, 5.686, 7.733], [3.035, 8.392, 10.447], [8.884, 2.545, 7.957], [4.571, 6.675, 5.336], [6.017, 2.934, 6.099], [1.333, 4.062, 6.34], [7.046, 1.422, 11.21], [1.862, 7.745, 11.465], [9.804, 4.694, 12.04], [3.856, 9.529, 11.167], [9.097, 10.41, 7.316], [3.575, 6.666, 15.195], [2.568, 8.235, 5.355], [3.112, 1.411, 11.743], [8.727, 3.839, 6.984], [0.191, 9.802, 11.718], [7.078, 1.294, 9.596], [7.56, 3.459, 5.895], [8.892, 5.949, 11.673], [10.188, 4.301, 6.347], [7.287, 2.903, 11.854], [1.618, 2.688, 5.506], [0.97, 7.788, 8.708], [1.254, 6.219, 8.834], [9.877, 0.611, 11.248], [4.386, 8.223, 7.432], [10.567, 1.994, 11.733], [6.209, 0.022, 7.351], [9.774, 0.623, 9.68], [0.701, 8.116, 7.173], [10.209, 9.089, 5.155], [0.61, 3.884, 10.069], [0.46, 3.641, 11.66], [6.171, 10.5, 5.721], [0.667, 1.459, 7.611], [8.563, 6.193, 10.113], [5.108, 4.306, 12.453], [4.131, 7.293, 9.976], [5.818, 1.536, 5.26], [7.659, 10.104, 5.145], [1.819, 3.884, 7.862], [4.148, 8.184, 5.81], [5.887, 1.155, 8.461], [1.2, 8.951, 5.869], [4.926, 4.071, 5.707], [9.696, 1.158, 8.201], [5.078, 9.391, 5.22], [9.737, 7.283, 12.194], [6.504, 4.376, 11.724], [1.77, 10.483, 5.881], [5.759, 2.565, 7.67], [4.345, 8.396, 19.217], [4.446, 3.338, 23.161], [0.446, 10.342, 21.573], [6.855, 5.109, 19.906], [3.834, 5.328, 16.163], [5.519, 10.294, 19.38], [7.112, 8.588, 22.058], [1.622, 8.699, 19.846], [4.449, 6.837, 23.16], [3.303, 1.589, 23.583], [9.612, 1.588, 19.485], [5.745, 8.587, 23.53], [1.548, 3.18, 18.028], [0.448, 6.84, 21.572], [5.697, 10.341, 21.574], [7.396, 5.26, 16.045], [0.494, 5.088, 23.527], [8.222, 3.338, 21.769], [8.225, 6.838, 21.767], [2.672, 4.945, 17.894], [6.851, 8.584, 19.946], [3.939, 7.897, 16.242], [4.356, 5.241, 19.176], [5.543, 6.856, 19.541], [9.544, 5.149, 19.737], [1.616, 1.55, 19.972], [8.553, 5.088, 23.58], [0.37, 6.831, 19.469], [5.694, 3.339, 21.574], [3.305, 8.589, 23.582], [1.561, 10.506, 17.948], [9.558, 6.76, 17.799], [0.443, 3.337, 21.57], [9.698, 3.337, 23.157], [3.302, 5.089, 23.585], [9.366, 3.624, 17.75], [5.744, 5.087, 23.53], [9.701, 10.337, 23.161], [6.751, 1.578, 19.827], [9.698, 6.837, 23.158], [0.496, 1.589, 23.53], [8.114, 5.155, 18.184], [1.861, 5.088, 22.057], [2.975, 10.339, 21.77], [2.91, 1.571, 18.341], [5.697, 6.838, 21.573], [6.842, 10.063, 17.875], [1.27, 8.666, 16.248], [1.594, 5.016, 19.857], [8.555, 1.59, 23.585], [4.448, 10.339, 23.159], [7.111, 1.588, 22.059], [1.81, 1.523, 15.777], [0.197, 10.327, 19.509], [8.265, 8.563, 18.126], [9.582, 8.515, 19.702], [2.972, 3.339, 21.772], [2.976, 6.837, 21.77], [5.419, 3.325, 19.458], [5.745, 1.59, 23.532], [1.861, 1.588, 22.055], [2.811, 8.75, 17.84], [2.033, 6.878, 18.18], [8.223, 10.339, 21.777], [1.863, 8.588, 22.056], [4.289, 1.618, 19.778], [8.554, 8.586, 23.584], [0.496, 8.59, 23.529], [7.111, 5.088, 22.056], [9.574, 10.061, 17.723], [0.414, 10.513, 16.116], [0.103, 3.367, 19.514], [4.079, 10.46, 17.853], [5.732, 3.739, 15.918], [0.139, 6.99, 15.753], [0.33, 3.293, 16.115], [10.53, 10.65, 14.15], [6.523, 7.234, 15.635], [8.704, 1.624, 14.166], [4.11, 3.15, 17.692], [2.203, 6.577, 14.33], [9.532, 1.49, 16.142], [4.797, 6.585, 14.106], [8.006, 1.56, 17.764], [6.979, 2.063, 15.384], [1.099, 5.24, 16.495], [10.293, 3.006, 14.065], [3.274, 5.452, 12.372], [6.795, 6.951, 17.926], [6.716, 3.526, 17.929], [1.69, 1.603, 13.505], [8.478, 8.203, 15.949]]}, "notes_on_the_results": {"known_limit": "Where our DFT code holds a lanthanide's 4f shell in the core, it uses pslibrary's PAW files with an added f projector. That projector was set by agreement with VASP, so a repeat in VASP isn't wholly independent. "}, "run_times": ["melt and quench of 2 cells with the learned potential PET-MAD, 64 runs (164 atoms): 3,714 to 6,602 s each on 4 vCPUs (AMD EPYC).", "r²SCAN relaxation in our DFT code, 128 runs (164 atoms): 125 to 1,239 s each on 16 vCPUs (AMD EPYC, Intel Xeon).", "HSE06 single point in our DFT code, 4 runs (164 atoms): 522 to 854 s each on 16 vCPUs (AMD EPYC, Intel Xeon)."]}